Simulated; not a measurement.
{"formula": "Ti6FeNi", "space_group": "I4/mmm", "property": "magnetocrystalline anisotropy and orbital moments", "method": {"name": "r²SCAN with spin–orbit coupling, in the projected form, by second variation, summed by tetrahedra", "program": "dft", "known_error": "On 20 ferromagnetic metals in our tests, given their measured structures and orders, it had the measured easy direction for 16 and the anisotropy constant within a factor of two for 10, but another order can reverse its sign. r²SCAN has no unique form for spins that can tilt. On 60 random magnets with small cells, in the DFT code but with smearing, older PAW data and coarser k-meshes, the spin–orbit part in its multicollinear form, which we trust less, differed from the projected form's by a median of 21%, and had the other sign for 6. In the projected form, second variation came within 10% of self-consistent runs for 56 of the 58 of those that had both."}, "notes": ["The anisotropy is for 0 K, and includes the dipolar energy. We haven't tested the orbital moments against measurements.", "An element's sites are numbered as they come in the structure.", "The remaining notes are on the crystal's structure and ground state.", "r²SCAN puts the magnetic metals Cr, Fe and Co too low in energy beside many of their compounds, so one that has been made can seem unstable, most of all where that element is among its competing phases.", "r²SCAN can give a metal moments that are too large, or that the real one lacks, and can choose the wrong order."], "caution": "The crystal's structure or ground state is in some doubt; see the notes after the results.", "values": {"anisotropy_constant_MJ_per_m3": -0.016, "anisotropy_energy_meV_per_magnetic_atom": -0.012, "easy_plane_at_right_angles_to": "c", "direction_is_clear_of_the_k_point_error": true, "orbital_moments_μB": {"spins along c": {"Ti1": -0.003, "Ti2": -0.005, "Fe": 0.019, "Ni": 0.022}, "spins along a": {"Ti1": -0.005, "Ti2": -0.005, "Fe": 0.016, "Ni": 0.033}}}, "structure": {"cell": {"a": 4.221, "c": 13.592}, "sites": [["Ti", "4e", 0, 0, 0.248], ["Ti", "8g", 0, 0.5, 0.1097], ["Fe", "2a", 0, 0, 0], ["Ni", "2b", 0, 0, 0.5]], "relaxed_in": "r²SCAN", "starting_structure": "a calculated one from the Alexandria database"}, "ground_state": {"method": "r²SCAN", "program": "dft", "energy_above_hull_meV_per_atom": 53, "magnetic_order": "antiferromagnetic", "kind_of_order_is_decided_in_this_method": false}, "notes_on_the_results": {"notes": ["In the calculated order, spins are parallel out to 5.97 Å, and opposed in all of the Fe–Fe pairs at 7.42 Å and in none at 8.44 Å. The real crystal's pattern can be another.", "Spin–orbit coupling is added to the collinear state by second variation. In r²SCAN the spin moments within atomic spheres are Ti1 ±0.24, Ti2 ±0.14, Fe ±1.25, Ni ±0.50 μB. The magnetic atoms are taken to be those of Fe.", "The spins lie in the plane at right angles to c. Along c they cost 0.0123 meV per magnetic atom more, so K = −0.0163 MJ/m³, to within about 0.0007 from the k-points and how they are summed.", "In meV per magnetic atom, the energy along a less that along c is made of −0.0052 from spin–orbit coupling in second variation with smearing, +0.0010 from removing the smearing and −0.0082 from the dipolar fields between the atoms (without a sample's shape). Half the change in each element's spin–orbit energy is Ti +0.0027, Fe +0.0012, Ni −0.0091. That splits what two elements cause together equally between them, and would add up to the first part if second order were exact.", "Orbital moments are means over a site's atoms, projected on orthogonalised (Löwdin) atomic orbitals, in second variation, and positive where parallel to the atom's spin.", "The dipolar part is summed over the spin density of the run without spin–orbit coupling. It leaves out each atom's field on itself, taking an atom to be all the points that lie nearest to it. With touching spheres as the atoms, it would be −0.0075 meV per magnetic atom, in place of −0.0082.", "In its projected form, r²SCAN sees the spin density only along the direction that is being tested, so a tilt of the spins away from that direction has no exchange field.", "The finest k-mesh has 1,944 points. The directions' energies are summed on it by tetrahedra, which have no smearing but converge more slowly with the k-mesh. The density, the spin and orbital moments and the elements' shares have a Gaussian smearing of 0.1 eV. The PAW data and the cutoff, of 561 eV, are the defaults of the DFT code.", "The remaining notes are on the crystal's structure and ground state.", "The magnetic order is undecided, since the lowest states are too close to rank with confidence."]}, "run_times": {"this_property": ["r²SCAN single point (16 atoms, 243 k-points, spin-polarised): 32 s on 4 vCPUs (Intel Xeon).", "NumPy and SciPy, dipolar sum over the spin density: 8 s on 4 vCPUs (Intel Xeon).", "r²SCAN single point with force-theorem magnetic anisotropy, continued from the converged state (16 atoms, 243 k-points, 1,944-point k-mesh for the non-self-consistent bands, spin-polarised): 7.9 min on 4 vCPUs (Intel Xeon).", "Together these used 34 vCPU-minutes."]}}